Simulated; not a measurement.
{"formula": "Ag2CdSnBr6", "space_group": "R3", "property": "Bader charges", "method": {"name": "r²SCAN+rVV10, with Bader's analysis of the density", "program": "our DFT code", "known_error": "In our tests on over 100 crystals, our DFT code's and VASP's mean charges of an element differed by 0.01 e in the median, and by about 0.3 e at most, in perchlorates, where our DFT code's match a calculation with all the electrons."}, "notes": ["A Bader charge is not an oxidation state: in a salt it's usually smaller, and in an alloy it also counts how the atoms share the space.", "Our own script averages the atoms' charges, and gives any maximum of the density on a bond between two like atoms of a non-metal or metalloid to those atoms.", "The values leave out spin–orbit coupling.", "The remaining notes are on the crystal's structure and ground state.", "r²SCAN+rVV10 puts Cu's and Ag's filled d levels too high, so such a compound's gap is typically 1 to 2 eV too narrow, and can close."], "values": {"mean_charges_e": {"Ag": 0.53, "Cd": 1.09, "Sn": 1.21, "Br": -0.56}, "mean_basin_volumes_Å3": {"Ag": 20.1, "Cd": 17.2, "Sn": 23.3, "Br": 34.2}}, "structure": {"cell": {"a": 7.12, "c": 19.647}, "sites": [["Ag", "3a", 0, 0, 0], ["Ag", "3a", 0, 0, 0.4914], ["Cd", "3a", 0, 0, 0.6825], ["Sn", "3a", 0, 0, 0.1859], ["Br", "9b", 0.0135, 0.6988, 0.5927], ["Br", "9b", 0.0085, 0.3345, 0.7548]], "relaxed_in": "r²SCAN+rVV10", "starting_structure": "a calculated one from the Alexandria database"}, "ground_state": {"method": "r²SCAN+rVV10", "program": "our DFT code", "energy_above_hull_meV_per_atom": 42, "magnetic_order": "none"}, "run_times": {"this_property": ["Our DFT code, r²SCAN+rVV10 single point with Bader charges (10 atoms, 162 k-points): 64 s on 4 vCPUs (Intel Xeon)."]}}